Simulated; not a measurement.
{"formula": "Zn2PN3", "space_group": "Cmc2_1", "property": "relaxed structure and ground state", "method": {"name": "r²SCAN", "program": "VASP 6.6.1", "in_general": "The crystal is relaxed with density functional theory in VASP, a plane-wave PAW code, using r²SCAN, a meta-GGA functional, with spin. DFT starts from a learned potential's guess (PET-MAD or PET-OMat) where that lies near the starting structure, and from the starting structure too where the guess goes far. A few collinear magnetic orders are tried wherever a moment survives, and the relaxation keeps the starting symmetry unless such an order lowers it. All this is at 0 K, for perfectly ordered crystals, without zero-point energy, spin–orbit coupling, a Hubbard U or long-range dispersion forces. VASP gives the energies, forces and stresses, and our own optimiser moves the atoms and the cell, with the stress corrected for the finite cutoff."}, "structure": {"cell": {"a": 9.332, "b": 5.45, "c": 4.933}, "sites": [["Zn", "8b", 0.1648, 0.1592, 0], ["P", "4a", 0, 0.3403, 0.4869], ["N", "4a", 0, 0.3814, 0.833], ["N", "8b", 0.1444, 0.1961, 0.4044]], "relaxed_in": "r²SCAN", "starting_structure": "a calculated one from the Materials Project", "before_relaxation": {"space_group": "Cmc2_1", "cell": {"a": 9.332, "b": 5.45, "c": 4.93}, "sites": [["Zn", "8b", 0.1648, 0.1592, 0], ["P", "4a", 0, 0.3404, 0.4871], ["N", "4a", 0, 0.3821, 0.8326], ["N", "8b", 0.1441, 0.1962, 0.4048]]}}, "values": {"volume_Å3_per_atom": 10.45, "density_g_per_cm3": 5.39, "formation_energy_eV_per_atom": -0.54, "cohesive_energy_eV_per_atom": 3.98, "band_gap_eV": 3.13, "least_direct_gap_eV": 3.86, "magnetic_order": "none"}, "notes_on_the_results": {"notes": ["Relaxed Zn₂PN₃: space group Cmc2_1, 12 atoms in the primitive cell, 10.45 Å³ per atom, 5.39 g/cm³", "Neighbours: Zn has 4 N (2 at 2.00, 1 at 2.01 and 1 at 2.12 Å) [ZnN₄ tetrahedron, angles 105 to 114°]. P has 4 N (2 at 1.61, 1 at 1.70 and 1 at 1.72 Å). N1 has 2 P at 1.70 and 1.72 Å (124° apart) and 2 Zn at 2.12 Å. N2 has 1 P at 1.61 Å and 3 Zn (2 at 2.00 and 1 at 2.01 Å). The shortest Zn–Zn distance is 3.02 Å.", "Formation energy: −0.540 eV per atom, from hcp Zn (space group P6_3/mmc), black P (space group Cmce; measured enthalpies usually start from red P or else from white P, which lies higher) and N₂ molecules.", "Magnetism: no moments survive from a start with parallel spins.", "Band gap (r²SCAN): 3.13 eV, indirect, from a point near k = (0, 0.67, 0) to Γ. The least direct gap is 3.86 eV, at Γ. Here k is in the reciprocal axes of the conventional cell."]}, "run_times": {"this_calculation": ["VASP, r²SCAN single point, 2 runs (12 atoms): 88 s (48 k-points, spin-polarised, light settings) and 3.0 min (144 k-points) on 4 vCPUs (AMD EPYC).", "The learned potential PET-OMat, finite-difference Hessian to precondition DFT's relaxation (12 atoms): 9 s on 4 vCPUs (Intel Xeon).", "VASP, r²SCAN relaxation (12 atoms, 48 k-points, 2 steps): 3.4 min on 4 vCPUs (AMD EPYC).", "VASP, r²SCAN single point with band energies (12 atoms, 72 k-points, bands at 121 k-points): 7.0 min on 4 vCPUs (AMD EPYC).", "Together these used 60 vCPU-minutes."]}}